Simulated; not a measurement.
{"molecule": "CaCl", "what": "The cross section and rate for the ionisation of calcium monochloride by electrons, with its polarisability, in the gas", "formula": "CaCl", "about": "Each species is calculated as one molecule in vacuum, in its lowest form found. Molecules are chosen to fill series, and some have never been made.", "series": ["The ions of MCl, in the gas", "The ions of CaX, in the gas"], "method": {"structure": "The lowest form found of the neutral, a doublet, from starts that the learned potential OrbMol-v2 proposed. It was relaxed in ωB97X-D3(BJ), in PySCF.", "cross_section": "The binary-encounter-Bethe (BEB) model of Kim and Rudd (Phys. Rev. A 50, 3954), a formula with no fitted constant, on the binding and kinetic energies of Hartree–Fock orbitals from PySCF 2.15.1. Those are in def2-TZVP. The level with the largest share (94%) of the orbital that ωB97X-D3(BJ)'s ion lacks is moved to ωB97M-V's vertical ionisation energy, as is any that lies above that, and the others keep Hartree–Fock's energies, which are often too deep. The rates depend strongly on those levels, so they're rougher than the peak. It's the total over all the ions that a collision gives, but leaves out excitation followed by autoionisation. Orbitals of like energies are listed together. Atoms beyond Ne have that basis uncontracted, and SBKJC core potentials, after Huo and Kim (Chem. Phys. Lett. 319, 576). Ionisation from those cores is left out.", "on_G₀W₀'s_levels": "The same sum, on ωB97X-D3(BJ)'s orbitals in that basis, with their binding energies from PySCF's G₀W₀ (density-fitted, by analytic continuation), and with no level moved. Each estimates a band of the photoelectron spectrum, without spin–orbit coupling, though beyond about 20 eV a real band often breaks up into satellites. Levels that DFT puts deeper than 40 eV only keep DFT's energies, and are marked so. A level's make-up is Löwdin's, in the free atoms' orbitals. Each spin has levels of its own, which only roughly stand for the ion's multiplets.", "dipole_and_polarisability": "ωB97M-V without its VV10 term, in PySCF, with all electrons in x2c-TZVPPall and diffuse functions. The polarisability is the electronic part alone, from the dipole in small static fields."}, "checks_against_measurements": ["On 13 measured peak cross sections of main-group molecules (etchants, CO2 and halides of Si, Ga, Ge and Sn), BEB on Hartree–Fock's levels is off by a mean of 1.54 Å² (20.6%), and it misses the limits that were set beforehand (20% in values, 50% in their differences, and 85% of those with the right sign). Its mean signed error is -9.8%, and its largest is 3.71 Å². Its differences between related molecules are 38% off, and 10 of the 11 that are clearly not zero have the right sign. On those 13, BEB on G₀W₀'s levels is off by 22.7%, and misses the limits too. On 7 more (alcohols, oxides of nitrogen and C2H2), which are too few to judge, the two are off by 12.5% and 20.6%, or 16.1% and 19.5% with a rough value for SiMe4.", "The rates, and the cross sections away from the peak, aren't checked.", "On 240 measured photoelectron bands up to 20 eV, of 50 small closed-shell molecules with no metal (matched in order), G₀W₀ is off by a mean of 0.24 eV (1.6%) and at most 1.0 eV, which passes the limit of 3% that was set beforehand. On 58 measured first bands of closed shells, many with heavy atoms, G₀W₀ is off by a mean of 0.15 eV (1.3%) and at most 0.5 eV, which passes the limit of 3% that was set beforehand. Radicals' aren't checked.", "On 16 measured polarisabilities (of hydrides, halides, three metallocenes and OsO4), ωB97M-V is off by a mean of 0.31 Å³ (3.6%), which passes the limit of 6% that was set beforehand, as do its trends. It had no case like this one, so this counts as unchecked."], "vertical_ionisation_energy_eV": {"ωB97M-V": 5.93, "PBE0-D3(BJ)": 6.05, "r²SCAN-D4": 5.93, "B2GP-PLYP-D3(BJ)": 6.08, "CCSD(T)": 6.06}, "Hartree–Fock_orbitals_[binding_eV,kinetic_eV,electrons]": [[6.1, 3.3, 1, "moved to the ionisation energy"], [11.2, 21.4, 4], [12.0, 22.4, 2], [27.3, 14.4, 2]], "BEB_cross_section_Å²": {"8 eV": 1.26, "10 eV": 2.17, "12 eV": 2.99, "15 eV": 4.59, "20 eV": 6.35, "30 eV": 7.86, "50 eV": 8.32, "70 eV": 7.88, "100 eV": 7.01, "200 eV": 4.94, "500 eV": 2.66, "1000 eV": 1.56}, "its_peak": {"eV": 45, "Å²": 8.35}, "BEB_rate_coefficient_for_Maxwellian_electrons_m³_per_s": {"kT = 2 eV": {"value": 2.6e-15, "with_the_methods'_highest_and_lowest_ionisation_energies": [2.4e-15, 2.7e-15]}, "kT = 3 eV": {"value": 9.8e-15, "with_the_methods'_highest_and_lowest_ionisation_energies": [9.1e-15, 9.8e-15]}, "kT = 5 eV": {"value": 3.3e-14, "with_the_methods'_highest_and_lowest_ionisation_energies": [3.1e-14, 3.3e-14]}, "kT = 10 eV": {"value": 1e-13, "with_the_methods'_highest_and_lowest_ionisation_energies": [9.7e-14, 1e-13]}}, "on_G₀W₀'s_levels": {"G₀W₀_levels_[binding_eV,kinetic_eV,electrons,make-up]": [[6.3, 3.6, 1, "82% Ca 4s"], [10.7, 21.6, 4, "98% Cl 3p"], [11.4, 22.6, 2, "94% Cl 3p"], [23.0, 14.6, 2, "97% Cl 3s"]], "BEB_cross_section_Å²": {"8 eV": 0.91, "10 eV": 1.75, "12 eV": 2.77, "15 eV": 4.47, "20 eV": 6.33, "30 eV": 8.05, "50 eV": 8.62, "70 eV": 8.18, "100 eV": 7.3, "200 eV": 5.15, "500 eV": 2.77, "1000 eV": 1.62}, "its_peak": {"eV": 46, "Å²": 8.64}, "BEB_rate_coefficient_for_Maxwellian_electrons_m³_per_s": {"kT = 2 eV": 2.1e-15, "kT = 3 eV": 8.5e-15, "kT = 5 eV": 3.1e-14, "kT = 10 eV": 9.9e-14}, "agreement": "Its first level, at 6.27 eV, is 6% above ωB97M-V's vertical ionisation energy. Its peak is 3% above that on Hartree–Fock's levels, and its rate at kT = 3 eV is 13% below theirs."}, "in_ωB97M-V": {"dipole_moment_D": 4.17, "mean_polarisability_Å³": 18.8}, "atoms_in_ωB97X-D3(BJ)_Å": "Ca 0.000 0.000 0.000; Cl -2.002 0.647 1.211", "run_times": ["ωB97X-D3(BJ) relaxations of a neutral species, with its vibrations, and its single points in four functionals and with spin–orbit coupling, and its ions at that structure, its Hartree–Fock orbitals and its dipole in small fields, in PySCF (2 atoms): 72 s on 4 vCPUs (AMD EPYC).", "ωB97X-D3(BJ) single points of a neutral and its cation, with the neutral's Hartree–Fock orbitals and G0W0 levels, in PySCF (2 atoms): 14 s on 4 vCPUs (AMD EPYC)."]}